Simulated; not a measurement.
{"step": "RuF5* → RuF4* + F*", "covered_by": "Zn*, 16 in the cell, or 15.7 a nm²", "face": "Ru(0001)", "about": "Part of a network of reactions for the thermal atomic layer deposition of Ru on itself. The slab was cut from the crystal at rev-vdW-DF2's lattice (a = 2.711, c = 4.276 Å), and is 6.4 Å thick, with its lowest 50% of atoms held. In rev-vdW-DF2's tests of this slab with Cl, CO and an adatom, a finer k-mesh than the energies' moved an energy of adsorption by up to 0.01 eV (0.5%), a wider cell (where the site was the same) by 0.01 eV (0.6%), and more held layers by 0.07 eV (3.3%), where the percentages are of those energies' mean size.", "method": "Plane-wave PAW DFT in our DFT code. rev-vdW-DF2 made the structures and vibrations, from starts that learned potentials proposed, and r²SCAN+rVV10, optB88-vdW and RPBE are single points on those structures. optB88-vdW is close kin to rev-vdW-DF2, so their agreement shows little. RPBE has no dispersion, so it binds large fragments too weakly, to the slab and to each other. A star marks what is adsorbed. Energies are electronic, with no zero-point energy unless they say so. PET-MAD ran with D3 dispersion. The slab is Ru64, with its lowest 32 atoms held, in a cell of 1.02 nm² by 25 Å, with a dipole correction. Its k-mesh is 2×2 shifted for structures and 3×3 shifted for energies, which are extrapolated from a Gaussian smearing of 0.2 eV. Each energy had a search for lower electronic states. rev-vdW-DF2's also tested for a magnet, and the other methods have spin only where it found one. In a bond or a structure the slab's atoms are marked (s) and the layer's (l), and z is from the slab's highest atom under the layer alone. Atoms count as bonded within 1.22 times the sum of their covalent radii plus 0.1 Å, and hollows of different stacking aren't told apart. Wavenumbers are with the slab held still, so by the reduced mass the stretch of a bond to one of its atoms is too low, by up to about half where that atom is much the lighter. The layer is held still too, so the stretch of a heavy atom's bond to one of its light atoms can be several times too low. The layer serves as the surface. Its atoms stay near their places in the lowest arrangement found in which all touch the slab, and none of the slab's moves by over about 1.8 Å. Each energy is taken against that layer alone. Whatever the equation names is added to the whole layer. Whether such a layer would form, or last at a process's temperature, isn't tested here. Each reactant and product is at its lowest found, in a cell of its own with the whole layer.", "the_layer_alone_in_rev-vdW-DF2": {"copies_by_their_bonds": {"Zn to 3 Ru": 16}, "contacts_of_bonding_length_between_copies": {"Zn–Zn": 48}}, "search": "The learned potential PET-MAD began 18 scans and 40 guesses with the bonds half made, and refined the lowest. Another search began from a low pose of RuF5* that DFT had relaxed. DFT tried only the lowest few paths, and a lower one may exist. Moves between sites are taken to be faster than the step.", "known_errors": ["Against 15 barriers of small molecules on Ru, Rh, Ir and NiAl, derived from measurements (three are those of functionals that match molecular beams, one of them RPBE), the mean absolute error was 0.41 eV (46% of the mean size) in rev-vdW-DF2, 0.50 (55%) in r²SCAN+rVV10, 0.35 (39%) in optB88-vdW and 0.16 (18%) in RPBE. On average rev-vdW-DF2 put the 7 from the gas 0.56 eV (77%) too low, the 5 splittings on the surface 0.29 eV (31%) too low and the 3 recombinations 0.28 eV (22%) too high. In rev-vdW-DF2, 29 differences between them of over 0.2 eV (0.87 on average) were 58% off, and 86% had the right sign. So rev-vdW-DF2 missed our pass mark (0.2 eV and 25%, with differences under 50% off and 85% right in sign). RPBE met it. Trends between faces are barely tested. No measured case had a halogen, a precursor or a large ligand, or was on Mo or a silicide.", "In all 26 whole reactions that were checked against tabulated enthalpies (of metal halides, carbonyls and RuO₄), all four methods put the way from the gaseous precursor to the film too far uphill, by a mean 1.6 to 1.9 eV a molecule (47% to 57% of the mean size). Their spread doesn't show this error, and how it's shared among the steps is unknown.", "That check is of clean faces. Among spectators only two values were checked, water's binding among O on Ru and CO's barrier to burning among O on Rh (with 0.44 of a layer, against the measured 0.5), and the mean absolute error was 0.18 eV (20% of the mean size) in rev-vdW-DF2, 0.33 (37%) in r²SCAN+rVV10, 0.18 (21%) in optB88-vdW and 0.27 (30%) in RPBE. These are too few for a pass.", "A lower arrangement may exist. A fragment that is no step's reactant has seldom had such a start.", "Of 161 random states and tops on covered faces, a search twice as long from another seed found one lower by over 0.1 eV for 29 (18%), by 1.12 eV at most, and only a higher one for 25. It found one for 1 of the 2 that had none.", "In 14 random cases with no spin in the narrower cells, VASP's r²SCAN+rVV10 gave the saddles' heights over their two ends within 0.008 eV of this program's on average (1.0% of their mean size), and 0.04 eV at worst."], "outcome": "The top is a saddle that was converged on DFT's forces, with a negative curvature along its mode. DFT relaxations from its two sides gave the structures before and after it. Those could stop at 0.05 eV/Å, so either may be a shelf and no true minimum.", "top_above_the_reactants_eV": {"covered": {"rev-vdW-DF2": 0.18, "r²SCAN+rVV10": 0.21, "optB88-vdW": 0.18, "RPBE": 0.37, "range": "0.19 eV, 81% of their mean size (0.03 eV without RPBE)"}, "clean": {"rev-vdW-DF2": 0.29, "r²SCAN+rVV10": 0.39, "optB88-vdW": 0.28, "RPBE": 0.26}}, "top_above_the_free_molecule_eV": {"covered": {"rev-vdW-DF2": -2.68, "r²SCAN+rVV10": -3.17, "optB88-vdW": -2.89, "RPBE": -1.01, "range": "2.16 eV, 89% of their mean size (0.49 eV without RPBE)", "signs": "agree"}, "clean": {"rev-vdW-DF2": -4.14, "r²SCAN+rVV10": -4.52, "optB88-vdW": -4.23, "RPBE": -2.56}}, "rise_of_the_top_from_the_clean_face_eV": {"rev-vdW-DF2": 1.46, "r²SCAN+rVV10": 1.35, "optB88-vdW": 1.35, "RPBE": 1.54, "range": "0.19 eV, 13% of their mean size (0.11 eV without RPBE)", "signs": "agree"}, "rates": {"about": "By transition-state theory, at kT/h over the highest in free energy of the top and the two sides, with no tunnelling, diffusion or count of equivalent paths. Where two fragments meet, a constant is per site, and is to be multiplied by both coverages. The adsorbate's atoms vibrate harmonically on a rigid slab, with imaginary modes and those under 50 cm⁻¹ raised to that, which understates the entropy of what is loosely bound. They leave out the layer's own vibrations and the entropy of its arrangements. The products apart have no energy here, so no rise to them is counted.", "°C": [200, 300, 400], "forward": {"rev-vdW-DF2_zero_point_change_to_the_top_eV": 0.02, "rev-vdW-DF2_prefactor_over_the_top_at_300_°C_per_s": "4.4e+11", "log10_rate_constant_per_s": {"rev-vdW-DF2": [9.6, 9.9, 10.1], "r²SCAN+rVV10": [9.2, 9.6, 9.9], "optB88-vdW": [9.5, 9.9, 10.1], "RPBE": [7.5, 8.2, 8.7], "range": [2.1, 1.7, 1.4], "range_without_RPBE": [0.4, 0.3, 0.2]}}, "from_the_gas": {"about": "Of an ideal gas that is trapped at every collision, and then either leaves or takes this step, on 15 sites a nm².", "collisions_per_site_and_s_at_10_Pa": [5800.0, 5200.0, 4800.0], "log10_chance_per_collision": {"rev-vdW-DF2": [0.0, 0.0, 0.0], "r²SCAN+rVV10": [0.0, 0.0, 0.0], "optB88-vdW": [0.0, 0.0, 0.0], "RPBE": [0.0, 0.0, 0.0], "range": [0.0, 0.0, 0.0], "range_without_RPBE": [0.0, 0.0, 0.0]}}}, "in_rev-vdW-DF2": {"apart": {"RuF5*": "Ru to 1 Zn; F to 1 Zn (×4)"}, "along_the_path": {"before": {"eV_against_the_top_on_the_structures_mesh": -0.18, "parting_Ru1–F3_Å": 1.86, "bonded": "Ru to 3 Zn; F to 1 Zn (×4)"}, "top": {"eV_against_the_top_on_the_structures_mesh": 0.0, "parting_Ru1–F3_Å": 1.99, "bonded": "Ru to 1 Zn; F to 1 Zn (×4)"}, "after": {"eV_against_the_top_on_the_structures_mesh": -1.1, "parting_Ru1–F3_Å": 4.29, "bonded": "Ru to 3 Zn; F to 1 Zn (×4); F to 3 Zn"}}, "at_the_top": {"bonds_to_the_slab_Å": {"Ru1–Zn(l)": [2.35], "F2–Zn(l)": [2.04], "F4–Zn(l)": [2.1], "F5–Zn(l)": [2.05], "F6–Zn(l)": [2.07]}, "own_bonds_Å": {"Ru1–F2": 2.02, "Ru1–F3": 1.99, "Ru1–F4": 2.05, "Ru1–F5": 2.02, "Ru1–F6": 2.04}, "bader_charge_e": -1.86, "bader_charges_e": {"Ru1": 1.3, "F2": -0.63, "F3": -0.62, "F4": -0.64, "F5": -0.63, "F6": -0.64}, "work_function_eV": {"the_layer_alone": 4.74, "with_it": 5.58}, "wavenumbers_cm-1": "36i 27 52 63 174 190 215 218 274 277 301 304 317 376 392 416 438 446", "structure_Å": "Ru1 0.00 0.00 4.23; F2 -1.14 1.67 4.21; F3 -0.06 -1.99 4.21; F4 1.94 -0.65 4.14; F5 1.23 1.61 4.21; F6 -1.97 -0.55 4.16; Zn(l) 0.05 -0.37 1.91; Zn(l) -1.36 2.03 2.21; Zn(l) 2.80 -0.42 2.24; Zn(l) 1.46 2.03 2.22; Zn(l) -2.71 -0.41 2.23"}}, "doubts": ["Some of these results are doubtful; see the notes after them."], "notes_on_the_results": {"doubts": ["In rev-vdW-DF2 3 of 5 starts of RuF5* didn't stay as they were. The lowest of those became RuF4* + F*, 0.92 eV below the given state, which may be short-lived.", "On PET-MAD 14 of 112 starts of RuF5* broke up, so it may split as it lands. Its state is only the lowest that stayed whole."]}, "run_times": ["a search for a fragment's layers with the learned potential PET-MAD (82 atoms): 614 s on 16 vCPUs (AMD EPYC).", "anneals by molecular dynamics, and relaxations with a learned potential, and not DFT (80 atoms): 106 s on one shared H100.", "relaxations with a learned potential, and not DFT (80 atoms): 1 s on one shared H100.", "rev-vdW-DF2 relaxation of a slab in our DFT code, 3 runs (80 atoms): 33 to 61 s each on 16 vCPUs (AMD EPYC, Intel Xeon).", "rev-vdW-DF2 single point on a slab in our DFT code, with a search for lower electronic states, 4 runs (80 to 86 atoms): 26 to 571 s each on 16 vCPUs (AMD EPYC, Intel Xeon).", "a search for a fragment's poses with the learned potential PET-MAD (86 atoms): 1,324 s on 16 vCPUs (Intel Xeon).", "a search for a step's saddles with the learned potential PET-MAD, 2 runs (86 atoms): 1,068 to 1,535 s each on 16 vCPUs (AMD EPYC, Intel Xeon).", "rev-vdW-DF2 search for a saddle and its ends in our DFT code, with the learned potential PET-MAD choosing the steps, 2 runs (86 atoms): 3,361 to 4,186 s each on 16 vCPUs (AMD EPYC).", "r²SCAN+rVV10 single point on a slab in our DFT code, with a search for lower electronic states, 2 runs (80 to 86 atoms): 198 to 236 s each on 16 vCPUs (AMD EPYC, Intel Xeon).", "optB88-vdW single point on a slab in our DFT code, with a search for lower electronic states, 2 runs (80 to 86 atoms): 58 to 124 s each on 16 vCPUs (AMD EPYC, Intel Xeon).", "RPBE single point on a slab in our DFT code, with a search for lower electronic states, 2 runs (80 to 86 atoms): 85 to 115 s each on 16 vCPUs (Intel Xeon).", "rev-vdW-DF2 force constants of an adsorbate by finite differences in our DFT code (86 atoms): 1,038 s on 16 vCPUs (AMD EPYC)."]}